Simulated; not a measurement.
{"formula": "NaLiHSiB3O8", "space_group": "P2_1/c", "property": "the elastic constants, and the bulk, shear and Young's moduli", "method": {"name": "small strains, starting from the crystal as relaxed in BEEF-vdW", "program": "VASP 6.6.1", "run_in": "BEEF-vdW", "as_run": ["VASP strained the relaxed crystal, in BEEF-vdW."], "in_general": "The cell is strained slightly along each independent direction, its atoms are relaxed, and the elastic constants are read from the stresses, in the ground state's own method and magnetic order. The moduli are Hill's means for a dense polycrystal at 0 K. They say how a perfect crystal gives at first, and nothing of when it yields or breaks. Our DFT code, VASP or ABINIT gives the forces and stresses, and our own scripts fit the constants to them. Outside our DFT code they also relax the atoms, and they correct VASP's stress for its cutoff."}, "notes": ["VASP strained the relaxed crystal, in BEEF-vdW."], "values": {"bulk_modulus_in_GPa": 58, "shear_modulus_in_GPa": 37, "Young's_modulus_in_GPa": 90}, "structure": {"cell": {"a": 6.837, "b": 13.982, "c": 7.786, "beta": 124.2}, "sites": [["Na", "4e", 0.0278, 0.0071, 0.2456], ["Li", "4e", 0.4654, 0.2016, 0.1261], ["H", "4e", 0.3245, 0.6135, 0.0651], ["Si", "4e", 0.0334, 0.7481, 0.704], ["B", "4e", 0.2425, 0.1519, 0.6895], ["B", "4e", 0.3091, 0.6515, 0.5803], ["B", "4e", 0.4727, 0.0063, 0.7229], ["O", "4e", 0.0427, 0.1545, 0.7167], ["O", "4e", 0.1167, 0.6589, 0.358], ["O", "4e", 0.1938, 0.2202, 0.5234], ["O", "4e", 0.2575, 0.051, 0.6275], ["O", "4e", 0.2637, 0.716, 0.7055], ["O", "4e", 0.3112, 0.5478, 0.6418], ["O", "4e", 0.4636, 0.1755, 0.8836], ["O", "4e", 0.4781, 0.5907, 0.1775]], "relaxed_in": "BEEF-vdW", "starting_structure": "a measured one from the Crystallography Open Database"}, "notes_on_the_results": {"notes": ["Elastic constants in GPa (atoms relaxed under strains of about 1%, x along a and y in the plane of a and b): C₁₁ = 125, C₁₂ = 28.9, C₁₃ = 15.6, C₂₂ = 105, C₂₃ = 38.6, C₃₃ = 129, C₄₄ = 30.8, C₅₅ = 43.7, C₆₆ = 28.2, C₁₅ = 4.5, C₂₅ = 2.4, C₃₅ = 15.6, C₄₆ = 9.6.", "A polycrystal, by Hill's mean: bulk modulus 57.7 GPa, shear modulus 36.5 GPa, Young's modulus 90.5 GPa, Poisson's ratio 0.24."]}, "run_times": {"this_calculation": ["The learned potential PET-OMat, finite-difference Hessian to precondition DFT's relaxation, 9 runs (60 atoms): 25 to 55 s each on 4 vCPUs (AMD EPYC), summing to 5.7 min.", "VASP, BEEF-vdW relaxation in a fixed cell for the elastic constants, 9 runs (60 atoms, 40 k-points): from 33 min (6 steps) to 2.7 h (15 steps) on 32 vCPUs, summing to 9.3 h.", "Together these used 298 vCPU-hours."]}}